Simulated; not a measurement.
{"formula": "PaPS", "space_group": "I4/mmm", "property": "relaxed structure and formation energy", "method": {"name": "r²SCAN", "program": "dft", "known_error": "On compounds of Pa to Cm in our tests, with or without rVV10, it missed over 50 measured formation enthalpies by 0.07 to 0.08 eV per atom and 147 volumes by 2.2% on average. Its competing phases and elements may have used any of our builds. Put on one zero, their energies agreed within 0.13 meV per atom in nine of ten, but about one magnetic run in fifty ended in another state."}, "notes": ["A learned potential took the relaxation's first steps, and DFT finished it. No distortion of lower symmetry was looked for, except any that an order of spins or orbitals brings, so the crystal may be unstable against one.", "The values with spin–orbit coupling rest on a further run, with no atom moved. All the others leave it out. With Pa to Cm we haven't tested the coupling's effect on the formation energy against measurement, and it can differ much between functionals and between programs.", "The hull is built from a list of measured and predicted phases of these elements, in the same method. Most of those were relaxed by a learned potential and then loosely by DFT, which in a few left the potential's cell as it was.", "In our tests the cohesive energies of Th to Cm missed by up to 1 eV per atom.", "The states at the Fermi level are averaged over about 0.1 eV.", "Few compounds of Pa have been made, so a missing competing phase is likelier than usual.", "Protactinium has no stable isotope, so this crystal is radioactive.", "DFT can miss strong correlation in the 5f bands of protactinium, so the real states at the Fermi level may be quite different."], "caution": "Some of these results are doubtful; see the notes after them.", "values": {"formation_energy_eV_per_atom": -1.526, "energy_above_hull_meV_per_atom": 15, "cohesive_energy_eV_per_atom": 5.77, "band_gap_eV": 0.0, "states_at_fermi_level_per_eV_per_atom": 0.93, "unenhanced_sommerfeld_coefficient_mJ_per_K2_per_mol_of_atoms": 2.19, "density_g_per_cm3": 8.37, "volume_Å3_per_atom": 19.44, "magnetic_order": "none", "formation_energy_with_spin_orbit_eV_per_atom": -1.543, "band_gap_with_spin_orbit_eV": 0.0, "states_at_fermi_level_with_spin_orbit_per_eV_per_atom": 1.14, "dimensions_of_bonding": 3, "is_polar": false, "nearest_neighbours_Å": {"P–P": 2.73, "Pa–P": 2.8, "Pa–S": 2.86}, "neighbours": {"Pa": "4 P at 2.80 Å and 5 S (4 at 2.86 and 1 at 2.91 Å)", "P": "4 P at 2.73 Å and 4 Pa at 2.80 Å", "S": "5 Pa (4 at 2.86 and 1 at 2.91 Å)"}, "shortest_distances_of_other_pairs_Å": {"Pa–Pa": 3.86}, "lowest_mixture_of_other_formulas": [{"formula": "PaS2", "space_group": "P-62m", "share_of_atoms": 0.5, "formation_energy_eV_per_atom": -1.915, "structure_is_by_analogy": true}, {"formula": "PaP2", "space_group": "I4mm", "share_of_atoms": 0.5, "formation_energy_eV_per_atom": -1.168, "structure_is_by_analogy": true}], "energy_above_that_mixture_meV_per_atom": 15}, "structure": {"cell": {"a": 3.86, "c": 15.659}, "sites": [["Pa", "4e", 0, 0, 0.1297], ["P", "4c", 0, 0.5, 0], ["S", "4e", 0, 0, 0.3152]], "relaxed_in": "r²SCAN", "before_relaxation": {"source": "a calculated one from the Alexandria database", "space_group": "I4/mmm", "cell": {"a": 3.846, "c": 15.671}, "sites": [["Pa", "4e", 0, 0, 0.1313], ["P", "4c", 0, 0.5, 0], ["S", "4e", 0, 0, 0.3164]]}}, "notes_on_the_results": {"notes": ["Through its 4 P and 5 S, Pa shares faces with 5 Pa, edges with 4 Pa, and corners with 8 Pa.", "The formation energy is relative to tetragonal Pa, black P (measured enthalpies usually start from red P or else from white P, which lies higher) and orthorhombic S₈.", "Another structure of this formula, one built by analogy with a form of UPS, in space group P4/nmm, lies 18 meV per atom above the crystal.", "The relaxed crystal is itself among the listed phases, one from Alexandria.", "Weak moments appear on a coarse mesh of k-points, but not on the finest.", "Spin–orbit coupling's change in the states at the Fermi level is so large that it may come from a sharp peak in the density of states, and is then unreliable."]}, "run_times": {"relaxation_and_ground_state": ["The learned potential PET-MAD, first guess at the structure, which DFT may not use (6 atoms): 12 s on 4 vCPUs (Intel Xeon).", "r²SCAN single point, 11 runs: from 5 s (6 atoms, 392 k-points, spin-polarised, light settings) to 33 s (12 atoms, 288 k-points, spin-polarised, light settings) on 4 vCPUs, summing to 2.7 min.", "r²SCAN single point, 5 runs (spin-polarised): from 7 s (12 atoms, 196 k-points, light settings) to 11 s (12 atoms, 200 k-points, light settings) on 16 vCPUs (Intel Xeon), summing to 45 s.", "r²SCAN single point, 2 runs (spin-polarised): 3 s (6 atoms, 800 k-points) and 3 s (12 atoms, 288 k-points, light settings) on one H100 GPU.", "r²SCAN relaxation (6 atoms, 400 k-points, spin-polarised, 7 steps): 33 s on 4 vCPUs (Intel Xeon 6975P-C).", "r²SCAN single point with band energies (6 atoms, 400 k-points, bands at 172 k-points): 5 s on 4 vCPUs (AMD EPYC).", "r²SCAN single point with density of states (6 atoms, 243 k-points, 1,944-point k-mesh for the density of states): 6 s on 4 vCPUs (AMD EPYC).", "r²SCAN+SOC single point with density of states (6 atoms, 243 k-points, 1,944-point k-mesh for the density of states): 17 s on 16 vCPUs (Intel Xeon).", "Together these used 31 vCPU-minutes and 6 s of an H100."]}}